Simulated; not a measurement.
{"formula": "Sr2SnSe4", "space_group": "Ama2", "property": "Bader charges", "method": {"name": "r²SCAN+rVV10, with Bader's analysis of the density", "program": "our DFT code", "known_error": "In our tests on over 100 crystals, our DFT code's and VASP's mean charges of an element differed by 0.01 e in the median, and by about 0.3 e at most, in perchlorates, where our DFT code's match a calculation with all the electrons."}, "notes": ["A Bader charge is not an oxidation state: in a salt it's usually smaller, and in an alloy it also counts how the atoms share the space.", "Our own script averages the atoms' charges, and gives any maximum of the density on a bond between two like atoms of a non-metal or metalloid to those atoms.", "The values leave out spin–orbit coupling.", "The remaining notes are on the crystal's structure and ground state.", "The gap in r²SCAN+rVV10 is typically 20 to 30% too narrow, by our tests."], "caution": "The crystal's structure or ground state is in some doubt; see the notes after the results.", "structure": {"cell": {"a": 10.462, "b": 10.672, "c": 7.55}, "sites": [["Sr", "4a", 0, 0, 0], ["Sr", "4b", 0.25, 0.1947, 0.4573], ["Sn", "4b", 0.25, 0.2762, 0.9722], ["Se", "4b", 0.25, 0.0655, 0.8095], ["Se", "4b", 0.25, 0.441, 0.7324], ["Se", "8c", 0.052, 0.2753, 0.1654]], "relaxed_in": "r²SCAN+rVV10", "starting_structure": "a calculated one, made by putting other elements into a structure from the Materials Project or the Crystallography Open Database and relaxing it with the learned potential PET-OMat"}, "values": {"mean_charges_e": {"Sr": 1.54, "Sn": 1.24, "Se": -1.08}, "mean_basin_volumes_Å3": {"Sr": 20.2, "Sn": 19.8, "Se": 37.4}}, "ground_state": {"method": "r²SCAN+rVV10", "program": "our DFT code", "energy_above_hull_meV_per_atom": 13, "magnetic_order": "none"}, "notes_on_the_results": {"notes": ["The remaining notes are on the crystal's structure and ground state.", "Learned potentials relaxed some other structures of this formula and put them higher, and DFT didn't calculate them, so one may still be lower."]}, "run_times": {"this_property": ["Our DFT code, r²SCAN+rVV10 single point with Bader charges (14 atoms, 96 k-points): 75 s on 4 vCPUs (Intel Xeon)."]}}